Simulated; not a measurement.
{"formula": "Ag3BeF5", "space_group": "I4/mcm", "property": "spin–orbit splittings at the band edges", "method": {"name": "r²SCAN with spin–orbit coupling", "program": "dft", "known_error": "In our tests on 11 semiconductors with no atom heavier than tellurium, r²SCAN's split-off energies were typically 5% under the measured ones (in Carrier and Wei, arXiv:cond-mat/0403409), while its gaps are usually too narrow, and its spin splittings have had only one test against measurement (Sakano et al., arXiv:1205.3005)."}, "notes": ["The bands, and so the gap, were made self-consistent with spin–orbit coupling, with no atom moved.", "The crystal has an inversion, which with time reversal keeps every level twofold, so no band's spins are split.", "The remaining notes are on the crystal's structure and ground state.", "r²SCAN puts Cu's and Ag's filled d levels too high, so such a compound's gap is typically 1 to 2 eV too narrow, and can close."], "values": {"r²SCAN_gap_without_the_coupling_eV": 1.31, "r²SCAN_gap_with_the_coupling_eV": 1.17, "valence_top_at": "Γ", "conduction_bottom_at": "Γ", "valence_spin_splitting_meV": 0, "valence_spin_splitting_coefficient_α_eV_Å": 0, "conduction_spin_splitting_meV": 0, "conduction_spin_splitting_coefficient_α_eV_Å": 0}, "structure": {"cell": {"a": 6.375, "c": 11.058}, "sites": [["Ag", "4a", 0, 0, 0.25], ["Ag", "8h", 0.1643, 0.6643, 0], ["Be", "4b", 0, 0.5, 0.25], ["F", "4c", 0, 0, 0], ["F", "16l", 0.1377, 0.6377, 0.3338]], "relaxed_in": "r²SCAN", "starting_structure": "a calculated one from the Alexandria database"}, "ground_state": {"method": "r²SCAN", "program": "dft", "energy_above_hull_meV_per_atom": 2, "magnetic_order": "none"}, "notes_on_the_results": {"notes": ["Without the coupling, neither edge is a threefold level that lies clear of the other bands, so no split-off energy is given."]}, "run_times": {"this_property": ["r²SCAN+SOC single point with band energies (18 atoms, 36 k-points, with a search for the band edges over many further k-points): 15 s on 16 vCPUs (Intel Xeon)."]}}